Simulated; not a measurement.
{"formula": "CoPtGeAs", "space_group": "P3m1", "property": "orbital make-up of the electronic states", "method": {"name": "r²SCAN, with Löwdin's projections of the states", "program": "our DFT code", "known_error": "In our tests on 61 crystals, our DFT code and VASP agreed within 0.05 eV on a centre and 1 point on a share nine times in ten, but another choice of orbitals often changes a share by 10 to 60% of itself, and typically moves a centre by 0.1 eV, or by 0.3 for an early metal's d and 0.7 for a metal's p."}, "notes": ["Our DFT code projects the states on free atoms' orbitals, made orthogonal by Löwdin's method, and our own script averages over energy, so counts and shares are approximate.", "A shell's centre is the mean energy of the middle 80% of its filled states, over all its element's atoms, and its marks are the means around their 10% and 90% points. Its count includes its share of the bonds, so a formally empty shell has one too.", "Energies are from the Fermi level, and states are counted down to −12 eV, or −17 for Ge 4s, Ge 4p, As 4s and As 4p. A shell may have gaps between its marks, so its centre is a mean and needn't be a level. Weight in a distant band can pull a mark far out, and the centre too.", "Densities of states are of both spins, and are converged to about 5%, except beside narrow peaks and in dips. Those at the Fermi level are averaged over about 0.1 eV, so beside a steep edge they take in its tail.", "The rest of the states lies in shells that aren't named, such as most elements' outer s, or in no orbital, as between the atoms. Most metals' empty p shells aren't projected on, so their neighbours' counts and shares take in part of that weight.", "These states are calculated without spin–orbit coupling, which would split Pt 5d.", "The remaining notes are on the crystal's structure and ground state.", "r²SCAN puts the magnetic metals Cr, Fe and Co too low in energy beside many of their compounds, so one that has been made can seem unstable, most of all where that element is among its competing phases."], "caution": "The crystal's structure or ground state is in some doubt; see the notes after the results.", "structure": {"cell": {"a": 3.683, "c": 5.186}, "sites": [["Co", "1a", 0, 0, 0], ["Pt", "1a", 0, 0, 0.499], ["Ge", "1b", "1/3", "2/3", 0.766], ["As", "1c", "2/3", "1/3", 0.1998]], "relaxed_in": "r²SCAN", "starting_structure": "a calculated one from the Alexandria database"}, "values": {"filled_shells": {"Co 3d": {"electrons_per_atom": 8.0, "centre_eV": -1.88, "lower_mark_eV": -4.3, "upper_mark_eV": -0.7}, "Pt 5d": {"electrons_per_atom": 8.8, "centre_eV": -4.11, "lower_mark_eV": -6.1, "upper_mark_eV": -1.9}, "Ge 4s": {"electrons_per_atom": 1.5, "centre_eV": -9.29, "lower_mark_eV": -11.0, "upper_mark_eV": -4.0}, "Ge 4p": {"electrons_per_atom": 2.7, "centre_eV": -4.21, "lower_mark_eV": -7.9, "upper_mark_eV": -1.3}, "As 4s": {"electrons_per_atom": 1.7, "centre_eV": -11.93, "lower_mark_eV": -13.4, "upper_mark_eV": -5.9}, "As 4p": {"electrons_per_atom": 3.5, "centre_eV": -4.58, "lower_mark_eV": -7.4, "upper_mark_eV": -1.4}}, "states_at_the_fermi_level_per_eV_per_atom": 0.46, "mean_states_per_eV_per_atom_in_ranges_from_the_fermi_level": {"−1.5 to 0 eV": 0.9, "−0.3 to 0 eV": 0.48, "0 to 0.3 eV": 0.51, "0 to 1.5 eV": 0.44}, "shares_at_the_fermi_level_percent": {"Co 3d": 44, "As 4p": 19, "Pt 5d": 14, "Ge 4p": 13, "As 4s": 3, "Ge 4s": 2, "the rest": 5}, "states_at_the_fermi_level_per_eV_per_atom_of_its_element": {"Co 3d": 0.82, "Pt 5d": 0.25, "Ge 4s": 0.043, "Ge 4p": 0.25, "As 4s": 0.049, "As 4p": 0.35}}, "ground_state": {"method": "r²SCAN", "program": "our DFT code", "energy_above_hull_meV_per_atom": 125, "magnetic_order": "antiferromagnetic", "kind_of_order_is_decided_in_this_method": false}, "notes_on_the_results": {"notes": ["Within 1.5 eV of the Fermi level the density of states, per eV and atom and averaged over about 0.1 eV, is highest (1.72) at −1.30 eV. It stays above half of that from −1.63 to −0.93 eV, which reaches beyond those 1.5 eV. Within 1.5 eV of the Fermi level it is lowest (0.37) at +1.20 eV.", "The remaining notes are on the crystal's structure and ground state.", "The magnetic order is undecided, since the lowest states are too close to rank with confidence. DFT often gives a metal weak moments that the real one lacks, so this one's may not be real.", "Spin–orbit coupling takes the ground state's largest spin moment from 0.18 to 0.12 μB."]}, "run_times": {"this_property": ["Our DFT code, r²SCAN single point with density of states (8 atoms, 420 k-points, 2,574-point k-mesh for the density of states, spin-polarised): 2.0 min on 16 vCPUs (AMD EPYC)."]}}